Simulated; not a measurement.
{"series": "Loss of OSiMe3 from Bi(OSiMe3)Z2 as a radical, in the gas", "what_changes": "the ligand Z, which stays", "about": "These values are gathered from the members' own records, and the series may have further members that aren't given here. A pair of members is compared in the methods that have both. The methods disagree on it if two put it in opposite orders, each by more than any stated margin, and it's otherwise too close to tell if one is within that margin. Signs are counted likewise. A percentage is null where the mean size is within the margin. Agreement between methods doesn't show that they're right.", "quantities": [{"quantity": "the reaction's enthalpy at 298 K, in kJ/mol", "methods_and_checks": ["Single points, in Gaussian bases, on PBE0-D3(BJ) structures, with shared vibrational and spin–orbit terms. CCSD(T) is in a triple-zeta basis, with MP2's correction to quadruple zeta. A member may never have been made. The check that follows covers only the members that are marked as within it. On 36 measured main-group bond enthalpies (nearly all to H, halogens or alkyls, and none of them to Ga or In), ωB97M-V is off by a mean of 10 kJ/mol (3.1%), and passes the marks that were set beforehand."], "members": [{"member": "BiH2(OSiMe3) (Z = H)", "ωB97M-V": 291.9, "PBE0-D3(BJ)": 283.9, "r²SCAN-D4": 278.2, "ωB97M(2)": 302.2, "CCSD(T)": 302.0}, {"member": "BiMe2(OSiMe3) (Z = Me)", "ωB97M-V": 319.4, "PBE0-D3(BJ)": 310.0, "r²SCAN-D4": 306.4, "ωB97M(2)": 330.8, "CCSD(T)": 330.2}, {"member": "BiCl2(OSiMe3) (Z = Cl)", "ωB97M-V": 319.3, "PBE0-D3(BJ)": 312.3, "r²SCAN-D4": 309.4, "ωB97M(2)": 333.0, "CCSD(T)": 332.5}, {"member": "Bi(OSiMe3)3 (Z = OSiMe3, trimethylsiloxo)", "ωB97M-V": 349.8, "PBE0-D3(BJ)": 341.6, "r²SCAN-D4": 338.1, "ωB97M(2)": 360.9, "CCSD(T)": 362.7}], "agreement": {"margin": 4.0, "all methods": {"on_each_member's_sign": {"agree": 4, "disagree": 0}, "on_each_pair's_order": {"agree": 5, "disagree": 0, "too_close_to_tell": 1}}, "PBE0-D3(BJ) against ωB97M-V": {"on_each_member's_sign": {"agree": 4, "disagree": 0}, "on_each_pair's_order": {"agree": 5, "disagree": 0, "too_close_to_tell": 1}, "mean_difference": -8.15, "mean_absolute_difference_as_percent_of_the_mean_size": 2.5, "mean_absolute_difference_in_changes_between_members_as_percent_of_their_mean_size": 4.3}, "r²SCAN-D4 against ωB97M-V": {"on_each_member's_sign": {"agree": 4, "disagree": 0}, "on_each_pair's_order": {"agree": 5, "disagree": 0, "too_close_to_tell": 1}, "mean_difference": -12.1, "mean_absolute_difference_as_percent_of_the_mean_size": 3.8, "mean_absolute_difference_in_changes_between_members_as_percent_of_their_mean_size": 7.3}, "ωB97M(2) against ωB97M-V": {"on_each_member's_sign": {"agree": 4, "disagree": 0}, "on_each_pair's_order": {"agree": 5, "disagree": 0, "too_close_to_tell": 1}, "mean_difference": 11.6, "mean_absolute_difference_as_percent_of_the_mean_size": 3.6, "mean_absolute_difference_in_changes_between_members_as_percent_of_their_mean_size": 6.0}, "CCSD(T) against ωB97M-V": {"on_each_member's_sign": {"agree": 4, "disagree": 0}, "on_each_pair's_order": {"agree": 5, "disagree": 0, "too_close_to_tell": 1}, "mean_difference": 11.8, "mean_absolute_difference_as_percent_of_the_mean_size": 3.7, "mean_absolute_difference_in_changes_between_members_as_percent_of_their_mean_size": 6.6}}}, {"quantity": "the length of the bond that breaks, in Å", "methods_and_checks": ["Relaxed in PBE0-D3(BJ), in the DFT code. On 33 measured gas-phase bond lengths, PBE0-D3(BJ) is off by a mean of 0.009 Å (0.5%), and passes the marks that were set beforehand."], "members": [{"member": "BiH2(OSiMe3) (Z = H)", "PBE0-D3(BJ)": 2.057}, {"member": "BiMe2(OSiMe3) (Z = Me)", "PBE0-D3(BJ)": 2.076}, {"member": "BiCl2(OSiMe3) (Z = Cl)", "PBE0-D3(BJ)": 2.01}, {"member": "Bi(OSiMe3)3 (Z = OSiMe3, trimethylsiloxo)", "PBE0-D3(BJ)": 2.038}]}]}